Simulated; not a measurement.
{"formula": "CrFe", "space_group": "Cmme", "property": "Bader charges", "method": {"name": "r²SCAN, with Bader's analysis of the density", "program": "our DFT code", "known_error": "In our tests on over 100 crystals, our DFT code's and VASP's mean charges of an element differed by 0.01 e in the median, and by about 0.3 e at most, in perchlorates, where our DFT code's match a calculation with all the electrons."}, "notes": ["A Bader charge is not an oxidation state: in a salt it's usually smaller, and in an alloy it also counts how the atoms share the space.", "Our own script averages the atoms' charges, and gives any maximum of the density on a bond between two like atoms of a non-metal or metalloid to those atoms.", "Electrons between the atoms, as in an electride, count as an atom's unless the density has a maximum there.", "The remaining notes are on the crystal's structure and ground state.", "r²SCAN puts the magnetic metals Cr, Fe and Co too low in energy beside many of their compounds, so one that has been made can seem unstable, most of all where that element is among its competing phases.", "r²SCAN can give a metal moments that are too large, or that the real one lacks, and can choose the wrong order."], "caution": "The crystal's structure or ground state is in some doubt; see the notes after the results.", "structure": {"cell": {"a": 2.864, "b": 3.963, "c": 8.035}, "sites": [["Cr", "4g", 0, 0.25, 0.1229], ["Fe", "4g", 0, 0.25, 0.6252]], "relaxed_in": "r²SCAN", "starting_structure": "a calculated one from the Alexandria database"}, "values": {"mean_charges_e": {"Cr": 0.11, "Fe": -0.11}, "mean_basin_volumes_Å3": {"Cr": 11.2, "Fe": 11.6}}, "ground_state": {"method": "r²SCAN", "program": "our DFT code", "energy_above_hull_meV_per_atom": 192, "magnetic_order": "antiferromagnetic", "kind_of_order_is_decided_in_this_method": false}, "notes_on_the_results": {"notes": ["The remaining notes are on the crystal's structure and ground state.", "The magnetic order is undecided, since the lowest states are too close to rank with confidence."]}, "run_times": {"this_property": ["Our DFT code, r²SCAN single point with Bader charges (8 atoms, 2,304 k-points, spin-polarised): 50 s on 16 vCPUs (AMD EPYC)."]}}